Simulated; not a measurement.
{"formula": "CaB5O7F3", "space_group": "Cmc2_1", "property": "electric field gradients and quadrupole couplings", "method": {"name": "r²SCAN", "program": "dft", "known_error": "In our tests on 74 crystals, 83 quadrupole couplings of various elements lay typically 10% from the measured ones, and within 25% four times in five, though small ones can be far off."}, "notes": ["The gradients are for atoms at rest. Vzz is the tensor's principal value of largest size. A coupling is the size of eQVzz/h, for the isotope's tabulated quadrupole moment Q (Stone, IAEA, INDC(NDS)-0833, 2021). A site's number counts its element's sites in the structure's order.", "The remaining notes are on the crystal's structure and ground state.", "The gap in r²SCAN is typically 20 to 30% too narrow, by our tests."], "caution": "Some of these results are doubtful; see the notes after them.", "structure": {"cell": {"a": 9.895, "b": 8.38, "c": 7.947}, "sites": [["Ca", "4a", 0, 0.2393, 0], ["B", "4a", 0, 0.1726, 0.3772], ["B", "8b", 0.1338, 0.3618, 0.5769], ["B", "8b", 0.2362, 0.2328, 0.3245], ["O", "4a", 0, 0.3119, 0.4978], ["O", "8b", 0.1158, 0.1748, 0.2691], ["O", "8b", 0.1441, 0.2936, 0.7436], ["O", "8b", 0.2449, 0.3172, 0.4703], ["F", "4a", 0, 0.0317, 0.4782], ["F", "8b", 0.1304, 0.4685, 0.0884]], "relaxed_in": "r²SCAN", "starting_structure": "a calculated one from the Open Quantum Materials Database"}, "values": {"sites": {"Ca": {"Vzz_1e21_V_per_m2": 0.31, "asymmetry": 0.96, "isotope": "43Ca", "quadrupole_coupling_size_MHz": 0.305, "highest_NQR_line_MHz": 0.059}, "B1": {"Vzz_1e21_V_per_m2": -0.74, "asymmetry": 0.65, "Vzz_axis": "along a", "isotope": "11B", "quadrupole_coupling_size_MHz": 0.731, "highest_NQR_line_MHz": 0.391}, "B2": {"Vzz_1e21_V_per_m2": -0.64, "asymmetry": 0.95, "Vzz_axis": "at 89° to its shortest bond (to F)", "isotope": "11B", "quadrupole_coupling_size_MHz": 0.631, "highest_NQR_line_MHz": 0.36}, "B3": {"Vzz_1e21_V_per_m2": 2.53, "asymmetry": 0.11, "Vzz_axis": "at 88° to its shortest bond (to O)", "isotope": "11B", "quadrupole_coupling_size_MHz": 2.48, "highest_NQR_line_MHz": 1.24}, "O1": {"Vzz_1e21_V_per_m2": -13.0, "asymmetry": 0.05, "isotope": "17O", "quadrupole_coupling_size_MHz": 8.04, "highest_NQR_line_MHz": 2.41}, "O2": {"Vzz_1e21_V_per_m2": 8.36, "asymmetry": 0.43, "isotope": "17O", "quadrupole_coupling_size_MHz": 5.18, "highest_NQR_line_MHz": 1.5}, "O3": {"Vzz_1e21_V_per_m2": 8.88, "asymmetry": 0.34, "isotope": "17O", "quadrupole_coupling_size_MHz": 5.5, "highest_NQR_line_MHz": 1.61}, "O4": {"Vzz_1e21_V_per_m2": 8.93, "asymmetry": 0.18, "isotope": "17O", "quadrupole_coupling_size_MHz": 5.53, "highest_NQR_line_MHz": 1.65}, "F1": {"Vzz_1e21_V_per_m2": 15.1, "asymmetry": 0.06}, "F2": {"Vzz_1e21_V_per_m2": 15.1, "asymmetry": 0.11}}}, "ground_state": {"method": "r²SCAN", "program": "dft", "energy_above_hull_meV_per_atom": 0, "magnetic_order": "none"}, "notes_on_the_results": {"notes": ["By Löwdin's projections, B1's p orbital along the axis of Vzz holds 0.58 electrons, and the two across it 0.55 each on average; B2's p orbital along the axis of Vzz holds 0.59 electrons, and the two across it 0.54 each on average; B3's p orbital along the axis of Vzz holds 0.50 electrons, and the two across it 0.62 each on average. These counts move charge from anions to cations, so they compare only between sites with like neighbours, and to about 0.03 electron. In our tests an imbalance of under 0.2 electron followed the gradient poorly.", "Where the asymmetry is near 1, Vzz's sign and axis say little."]}, "run_times": {"this_property": ["r²SCAN single point with electric field gradients (32 atoms, 128 k-points): 12 s on 16 vCPUs (AMD EPYC).", "r²SCAN single point (32 atoms, 128 k-points): 17 s on 16 vCPUs (AMD EPYC).", "Together these used 7.7 vCPU-minutes."]}}